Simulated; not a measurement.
{"material": "amorphous Ga₀.₈Nd₀.₂O₁.₅ on monolayer WSe₂", "family": "amorphous insulators on monolayer channels", "design": {"channel": "WSe2", "host": "Ga", "guest": "Nd", "share": 0.2, "nitrogen": 0}, "what": "one cell of amorphous Ga₀.₈Nd₀.₂O₁.₅", "formula": "Ga37Nd9O69", "method": "Quenched from the melt with the learned potential PET-MAD, which also gave the vibrations, and relaxed with its cell in r²SCAN (our DFT code). The gap with vibrations is from one snapshot, so its difference from the gap at rest is noisy. A gap is at Γ. It passes over one filled level for every 20 anions, and up to as many empty ones that are spread over fewer than ten atoms. The optical permittivity is from r²SCAN in VASP.", "check_against_measurements": {"summary": "This method failed its check, against 20 barriers for holes by photoemission on MoS₂ and WS₂ of one or more layers. A change of insulator was 1.31 eV off (root mean square), where 0.5 was allowed and predicting no change gives 1.28. The values were 1.0 eV off, and the worst, one each of TiO₂ and ZnO, 2.5 eV. Three changes of channel on silica were 0.95 eV off, against 0.57. Six conduction edges by internal photoemission were from 0.4 eV too low to 1.4 eV too high. These figures are from before hydrogen was tethered to the anions in the melt. The channel's gap, which the barrier for electrons subtracts, is unchecked, as are the density, the permittivity and the bonds.", "properties": {}}, "known_limit": "Where our DFT code holds a lanthanide's 4f shell in the core, it uses pslibrary's PAW files with an added f projector. That projector was set by agreement with VASP, so a repeat in VASP isn't wholly independent.", "caveats": ["The learned potential treated Nd as La. DFT has Nd with its 4f shell in the core, so the edges leave out any 4f levels.", "By our own rule, a cell is partly crystallised if its cations' strongest Bragg peak is over half a perfect crystal's. Glassy ones have 0.15 to 0.4 of it, and some lie between.", "The hybrid's gaps of these glasses can miss those of real films by about 2 eV either way. Silica's is 9.9 eV against a measured 8.9 (Afanas'ev and Stesmans, 2000)."], "quench_ps": 14.7, "partly_crystallised": false, "density_g_cm3": 5.417, "optical_permittivity_zz": 3.513, "gap_ev": {"r2scan": 3.035, "hse06": 4.136, "dielectric_dependent_pbe0": 5.211, "dielectric_dependent_pbe0_with_vibrations": 5.106}, "cations": {"Ga": {"anions_around": 4.324, "median_bond_angstrom": 1.869}, "Nd": {"anions_around": 7.222, "median_bond_angstrom": 2.452}}, "largest_force_left_ev_angstrom": 0.041, "structure_from_learned_potential": {"lattice_angstrom": [[11.599, 0.0, 0.0], [0.0, 11.599, 0.0], [0.0, 0.0, 11.599]], "sites_fractional": [["O", 0.4646, 0.4338, 0.6566], ["O", 0.1971, 0.1536, 0.7887], ["O", 0.8017, 0.1273, 0.8584], ["O", 0.1827, 0.3921, 0.7343], ["Ga", 0.4785, 0.8099, 0.5456], ["O", 0.4518, 0.1921, 0.1137], ["O", 0.4903, 0.6464, 0.071], ["Ga", 0.0114, 0.0141, 0.057], ["Ga", 0.1665, 0.4284, 0.2594], ["Ga", 0.6158, 0.1702, 0.1232], ["O", 0.7974, 0.4582, 0.0541], ["Ga", 0.081, 0.2761, 0.0762], ["Ga", 0.2373, 0.9008, 0.5083], ["O", 0.5632, 0.8844, 0.6545], ["Ga", 0.4478, 0.0805, 0.437], ["O", 0.143, 0.5832, 0.2924], ["Ga", 0.8791, 0.4407, 0.5975], ["Ga", 0.7813, 0.6258, 0.7679], ["Ga", 0.9472, 0.8674, 0.8262], ["Ga", 0.0962, 0.2763, 0.7945], ["O", 0.6939, 0.6101, 0.2509], ["O", 0.8002, 0.4177, 0.2973], ["O", 0.5282, 0.5487, 0.8414], ["O", 0.1856, 0.2761, 0.54], ["Ga", 0.4748, 0.3228, 0.0158], ["Ga", 0.2615, 0.6619, 0.5887], ["O", 0.4059, 0.2008, 0.6155], ["O", 0.6318, 0.2355, 0.7301], ["O", 0.5578, 0.4174, 0.1335], ["O", 0.6356, 0.2497, 0.9814], ["O", 0.2073, 0.8114, 0.6357], ["Ga", 0.7218, 0.6913, 0.5074], ["O", 0.2023, 0.0553, 0.5433], ["Nd", 0.7968, 0.8662, 0.173], ["Nd", 0.9206, 0.2479, 0.2983], ["O", 0.7884, 0.544, 0.4965], ["Ga", 0.236, 0.7934, 0.7962], ["Ga", 0.5242, 0.9454, 0.1656], ["O", 0.0844, 0.7891, 0.8472], ["O", 0.2808, 0.7104, 0.9456], ["O", 0.9975, 0.5881, 0.9269], ["O", 0.6016, 0.8155, 0.2067], ["O", 0.6675, 0.657, 0.6592], ["O", 0.913, 0.6832, 0.1436], ["Ga", 0.7028, 0.4232, 0.4268], ["Nd", 0.8325, 0.3331, 0.8935], ["O", 0.5323, 0.7959, 0.9075], ["O", 0.966, 0.9735, 0.7146], ["O", 0.5973, 0.1395, 0.4746], ["O", 0.3055, 0.7452, 0.452], ["Nd", 0.3148, 0.075, 0.9505], ["Ga", 0.4809, 0.2881, 0.7242], ["Ga", 0.8704, 0.5944, 0.0198], ["Nd", 0.9282, 0.5884, 0.3381], ["O", 0.9886, 0.4148, 0.4719], ["Nd", 0.3843, 0.3835, 0.4623], ["O", 0.7696, 0.3221, 0.5313], ["O", 0.4125, 0.6212, 0.2763], ["O", 0.0054, 0.9174, 0.1901], ["O", 0.1072, 0.8789, 0.415], ["Ga", 0.1194, 0.4256, 0.5802], ["Ga", 0.2961, 0.2074, 0.2282], ["O", 0.7052, 0.2085, 0.2475], ["Ga", 0.6996, 0.4677, 0.1805], ["O", 0.9114, 0.9059, 0.9779], ["O", 0.9717, 0.1589, 0.1083], ["O", 0.8028, 0.4698, 0.7441], ["O", 0.9967, 0.1199, 0.4213], ["O", 0.398, 0.9192, 0.0794], ["O", 0.2269, 0.218, 0.0826], ["O", 0.0075, 0.5289, 0.6555], ["O", 0.7991, 0.0815, 0.6001], ["O", 0.3722, 0.2017, 0.3719], ["Ga", 0.1463, 0.9273, 0.2682], ["Ga", 0.4984, 0.9043, 0.7922], ["Ga", 0.6712, 0.083, 0.3418], ["Ga", 0.2531, 0.1681, 0.6423], ["O", 0.8984, 0.7299, 0.7451], ["O", 0.6527, 0.0171, 0.0992], ["Ga", 0.6449, 0.1344, 0.8634], ["Ga", 0.0375, 0.6324, 0.7756], ["O", 0.8439, 0.7582, 0.4341], ["Ga", 0.8902, 0.1099, 0.7255], ["O", 0.0378, 0.4013, 0.1679], ["Ga", 0.6931, 0.1934, 0.5872], ["O", 0.2021, 0.6306, 0.7458], ["O", 0.5802, 0.732, 0.4446], ["O", 0.033, 0.3162, 0.9326], ["Ga", 0.5877, 0.6505, 0.9448], ["Nd", 0.927, 0.9463, 0.4935], ["O", 0.5564, 0.4498, 0.4069], ["Ga", 0.4067, 0.7771, 0.0123], ["O", 0.224, 0.7979, 0.2095], ["O", 0.2353, 0.5205, 0.521], ["Nd", 0.318, 0.495, 0.8479], ["O", 0.7942, 0.9898, 0.3362], ["O", 0.3241, 0.4047, 0.2518], ["O", 0.3392, 0.9105, 0.8185], ["O", 0.2192, 0.064, 0.2906], ["Ga", 0.1521, 0.1561, 0.4231], ["O", 0.1515, 0.9673, 0.0074], ["O", 0.3609, 0.4406, 0.0297], ["O", 0.42, 0.6805, 0.6366], ["Ga", 0.2661, 0.6854, 0.3133], ["Ga", 0.5605, 0.687, 0.2876], ["Ga", 0.4229, 0.5069, 0.161], ["O", 0.5255, 0.0282, 0.3008], ["O", 0.3966, 0.9407, 0.4906], ["O", 0.4163, 0.2912, 0.8673], ["Nd", 0.099, 0.7578, 0.0516], ["O", 0.7461, 0.6536, 0.925], ["O", 0.5204, 0.0462, 0.8622], ["O", 0.1504, 0.2741, 0.3088], ["O", 0.9537, 0.2566, 0.7213], ["Ga", 0.5308, 0.5763, 0.6851]]}, "structure_after_r2scan": {"lattice_angstrom": [[11.488, -0.039, 0.161], [-0.039, 11.594, -0.166], [0.161, -0.166, 11.472]], "sites_fractional": [["O", 0.4301, 0.4194, 0.6664], ["O", 0.1944, 0.1511, 0.7961], ["O", 0.8007, 0.132, 0.8578], ["O", 0.1789, 0.3936, 0.744], ["Ga", 0.4845, 0.8128, 0.5496], ["O", 0.4481, 0.189, 0.1159], ["O", 0.4853, 0.6415, 0.0586], ["Ga", 0.016, 0.018, 0.0613], ["Ga", 0.1648, 0.4282, 0.2776], ["Ga", 0.6162, 0.1743, 0.124], ["O", 0.796, 0.4606, 0.0492], ["Ga", 0.0773, 0.2766, 0.0853], ["Ga", 0.2345, 0.895, 0.5095], ["O", 0.5735, 0.8877, 0.6559], ["Ga", 0.447, 0.0827, 0.4523], ["O", 0.1339, 0.5856, 0.2953], ["Ga", 0.8872, 0.4424, 0.5906], ["Ga", 0.7788, 0.6239, 0.7579], ["Ga", 0.9469, 0.8671, 0.821], ["Ga", 0.0958, 0.2764, 0.8054], ["O", 0.6843, 0.5995, 0.2663], ["O", 0.7944, 0.4189, 0.2975], ["O", 0.5303, 0.5456, 0.816], ["O", 0.1965, 0.2726, 0.5449], ["Ga", 0.4676, 0.32, 0.0186], ["Ga", 0.2658, 0.658, 0.5842], ["O", 0.4071, 0.1786, 0.6144], ["O", 0.6303, 0.2412, 0.7305], ["O", 0.5513, 0.4144, 0.1428], ["O", 0.634, 0.2551, 0.9828], ["O", 0.2075, 0.8074, 0.6376], ["Ga", 0.7284, 0.6974, 0.5027], ["O", 0.196, 0.0503, 0.5433], ["Nd", 0.8002, 0.8782, 0.1649], ["Nd", 0.9205, 0.255, 0.3131], ["O", 0.8068, 0.552, 0.4934], ["Ga", 0.2397, 0.7918, 0.7967], ["Ga", 0.5267, 0.9458, 0.1653], ["O", 0.084, 0.7908, 0.8444], ["O", 0.2767, 0.7123, 0.9462], ["O", 0.0009, 0.5928, 0.9282], ["O", 0.6082, 0.8131, 0.1907], ["O", 0.6687, 0.6567, 0.6504], ["O", 0.903, 0.6898, 0.14], ["Ga", 0.7049, 0.4386, 0.4341], ["Nd", 0.8281, 0.3356, 0.8872], ["O", 0.53, 0.7956, 0.9047], ["O", 0.9609, 0.9689, 0.7059], ["O", 0.5983, 0.1486, 0.4759], ["O", 0.2976, 0.7443, 0.4474], ["Nd", 0.3171, 0.075, 0.9501], ["Ga", 0.4728, 0.2783, 0.7238], ["Ga", 0.864, 0.5995, 0.0124], ["Nd", 0.9256, 0.5921, 0.3222], ["O", 0.9987, 0.4023, 0.468], ["Nd", 0.382, 0.3771, 0.4627], ["O", 0.7759, 0.3249, 0.5213], ["O", 0.4149, 0.6329, 0.2724], ["O", 0.0074, 0.9146, 0.1886], ["O", 0.1042, 0.8776, 0.4142], ["Ga", 0.1249, 0.42, 0.5854], ["Ga", 0.2975, 0.1962, 0.2278], ["O", 0.7039, 0.2123, 0.2499], ["Ga", 0.697, 0.4649, 0.1782], ["O", 0.9129, 0.9107, 0.9775], ["O", 0.972, 0.1575, 0.1246], ["O", 0.8056, 0.4671, 0.7387], ["O", 0.9966, 0.1205, 0.4236], ["O", 0.3992, 0.9233, 0.08], ["O", 0.2245, 0.2162, 0.083], ["O", 0.0144, 0.5294, 0.6514], ["O", 0.8002, 0.0852, 0.5975], ["O", 0.3777, 0.1994, 0.3717], ["Ga", 0.1479, 0.9223, 0.2666], ["Ga", 0.5015, 0.9047, 0.7944], ["Ga", 0.6695, 0.0854, 0.3404], ["Ga", 0.2498, 0.1588, 0.6462], ["O", 0.9002, 0.7264, 0.7433], ["O", 0.6558, 0.0214, 0.0986], ["Ga", 0.6431, 0.1386, 0.8616], ["Ga", 0.0422, 0.6328, 0.7745], ["O", 0.8503, 0.762, 0.4213], ["Ga", 0.8925, 0.1091, 0.723], ["O", 0.0322, 0.3973, 0.1885], ["Ga", 0.6987, 0.2004, 0.5856], ["O", 0.2099, 0.6273, 0.7448], ["O", 0.5898, 0.7474, 0.4398], ["O", 0.0218, 0.3135, 0.9439], ["Ga", 0.5808, 0.6477, 0.9264], ["Nd", 0.9227, 0.9486, 0.4852], ["O", 0.5627, 0.4764, 0.4912], ["Ga", 0.4032, 0.7774, 0.0154], ["O", 0.2229, 0.7922, 0.2002], ["O", 0.2396, 0.5124, 0.5159], ["Nd", 0.3241, 0.4945, 0.8428], ["O", 0.7954, 0.9944, 0.333], ["O", 0.3257, 0.4213, 0.2653], ["O", 0.3403, 0.9124, 0.8167], ["O", 0.2224, 0.0588, 0.2894], ["Ga", 0.1527, 0.1529, 0.4247], ["O", 0.1547, 0.9665, 0.0067], ["O", 0.3571, 0.4395, 0.0295], ["O", 0.4261, 0.6746, 0.6225], ["Ga", 0.2612, 0.685, 0.3075], ["Ga", 0.5625, 0.6983, 0.2861], ["Ga", 0.4199, 0.5135, 0.1583], ["O", 0.5254, 0.0206, 0.3086], ["O", 0.3968, 0.9386, 0.4994], ["O", 0.4098, 0.2787, 0.8713], ["Nd", 0.0925, 0.7637, 0.0457], ["O", 0.7422, 0.6519, 0.918], ["O", 0.5195, 0.0481, 0.8664], ["O", 0.1595, 0.2708, 0.3125], ["O", 0.9581, 0.2553, 0.7234], ["Ga", 0.5329, 0.555, 0.6488]]}, "run_times": ["r²SCAN and HSE06 on the channel in our DFT code, 2 runs (3 to 12 atoms): 24 to 45 s each on 16 vCPUs (AMD EPYC, Intel Xeon).", "melt, quench and vibrations of the glass with PET-MAD, 6 runs (115 atoms): 2,088 to 3,039 s each on 4 vCPUs (AMD EPYC).", "r²SCAN relaxation of the glass in our DFT code, 6 runs (115 atoms): 258 to 354 s each on 16 vCPUs (AMD EPYC, Intel Xeon).", "levels of the glass in our DFT code, once with HSE06 and twice with dielectric-dependent PBE0, 6 runs (115 atoms): 352 to 759 s each on 16 vCPUs (AMD EPYC, Intel Xeon).", "melt and quench of the film with PET-MAD, 16 runs (147 atoms): 2,520 to 6,154 s each on 4 vCPUs (AMD EPYC).", "relaxation of the sheet on the film with PET-MAD and D3, 16 runs (183 atoms): 361 to 1,221 s each on 4 vCPUs (AMD EPYC, Intel Xeon).", "r²SCAN+rVV10 relaxation of the stack in our DFT code, 16 runs (183 atoms): 110 to 322 s each on 16 vCPUs (AMD EPYC, Intel Xeon)."]}